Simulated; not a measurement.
{"formula": "AgAuZn6", "space_group": "R-3", "property": "Mössbauer parameters", "of": {"nucleus": "197Au"}, "method": {"name": "r²SCAN", "program": "dft", "known_error": "Those of linear gold(I) were 11 to 38% too small, and those of square-planar gold(III) up to 1.9 mm/s off, most of all where the measured one is near zero."}, "notes": ["Spin–orbit coupling is left out, which can move the gradients at and beside Au. In our tests it moved some heavy elements' by next to nothing, and Bi's in Bi₂Se₃ by over half."], "caution": "The crystal's structure or ground state is in some doubt; see the notes after the results.", "values": {"sites": {"Au": {"isomer_shift_mm_per_s": null, "quadrupole_splitting_mm_per_s": 1.61, "Vzz_1e21_V_per_m2": 15.1, "asymmetry": 0.01, "Vzz_axis": "along c"}}}, "structure": {"cell": {"a": 7.371, "c": 7.71}, "sites": [["Ag", "3a", 0, 0, 0], ["Au", "3b", 0, 0, 0.5], ["Zn", "18f", 0.0019, 0.2888, 0.7482]], "relaxed_in": "r²SCAN", "starting_structure": "a calculated one from the Alexandria database"}, "ground_state": {"method": "r²SCAN", "program": "dft", "energy_above_hull_meV_per_atom": 35, "magnetic_order": "none"}, "notes_on_the_results": {"notes": ["The parameters are for atoms at rest. Velocities are for the γ ray of 77.3 keV. The splitting has the sign of eQVzz, for the ground level's tabulated quadrupole moment Q of +547 mb (Stone, IAEA, INDC(NDS)-0833, 2021).", "At Au the isomer shift comes out as +2.39 mm/s.", "By Löwdin's projections in the DFT code, Au's d orbitals hold 9.78 electrons, and dxy + dx²−y² − (dxz + dyz)/2 − dz² is −0.04, with z along the axis of Vzz. These counts move charge from anions to cations, so they compare only between sites with like neighbours, and to about 0.03 electron. A positive imbalance makes Vzz more positive, but uneven p orbitals, which aren't counted, often outweigh it.", "The isomer shift is against a source in Pt, from the density at the nucleus by a straight line that is fitted to the measured shifts of 12 sites. It misses those by nearly a fifth of their range, so the shift isn't given as a value.", "The remaining notes are on the crystal's structure and ground state.", "The crystal's relaxation began in space group P-1 with 8 atoms in the primitive cell, and ended within 0.03 Å of the higher symmetry of space group R-3.", "Another structure of this formula, one from Alexandria in space group P-6m2, lies 19 meV per atom below the crystal."]}, "run_times": {"this_property": ["r²SCAN single point with electric field gradients (8 atoms, 3,432 k-points): 2.5 min on 16 vCPUs (Intel Xeon).", "r²SCAN single point with electric field gradients on a coarser k-mesh as a check (8 atoms, 1,666 k-points): 37 s on 16 vCPUs (Intel Xeon).", "r²SCAN single point (8 atoms, 770 k-points): 18 s on 16 vCPUs (AMD EPYC).", "Together these used 54 vCPU-minutes."]}}